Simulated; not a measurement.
{"formula": "Li3GaAs2", "space_group": "Ibam", "property": "band gap", "method": {"name": "HSE06, without phonons or spin–orbit coupling, but for the values that name the coupling", "program": "dft", "known_error": "In our tests on 27 semiconductors to which it gave under 1 eV, HSE06 missed the measured gap by 0.2 eV on average."}, "notes": ["In our tests on 16 gaps under 4 eV, HSE06 with the coupling was 0.2 eV narrower than measured on average, and it can be 1 eV narrower in an ionic crystal.", "Coordinates of k are in the reciprocal axes of the conventional cell."], "caution": "The crystal's structure or ground state is in some doubt; see the notes after the results.", "structure": {"cell": {"a": 5.407, "b": 12.939, "c": 6.175}, "sites": [["Li", "4a", 0, 0, 0.25], ["Li", "8j", 0.239, 0.1806, 0], ["Ga", "4b", 0.5, 0, 0.25], ["As", "8j", 0.2337, 0.3827, 0]], "relaxed_in": "r²SCAN", "starting_structure": "a calculated one from the Open Quantum Materials Database"}, "values": {"band_gap_eV": 0.6, "gap_type": "indirect", "valence_top_at": "Γ", "conduction_bottom_at": "zone-boundary point k = (0, 1, 0)", "least_direct_gap_eV": 0.98, "least_direct_gap_at": "zone-boundary point k = (0, 1, 0)", "band_gap_with_spin_orbit_eV": 0.52}, "ground_state": {"method": "r²SCAN", "program": "dft", "energy_above_hull_meV_per_atom": 59, "band_gap_eV": 0.38, "magnetic_order": "none"}, "notes_on_the_results": {"notes": ["The gap with spin–orbit coupling is HSE06's, less the 0.08 eV that the coupling takes from the gap in r²SCAN on this structure.", "The remaining notes are on the crystal's structure and ground state.", "The crystal lies 59 meV per atom above another structure of this formula, one from our own calculations in space group I-42d."]}, "run_times": {"this_property": ["HSE06 single point with band energies (12 atoms, 75 k-points, bands at 3 k-points): 21 s on 16 vCPUs (AMD EPYC).", "r²SCAN+SOC single point with band energies (12 atoms, 75 k-points, with a search for the band edges over many further k-points): 12 s on 16 vCPUs (AMD EPYC).", "Together these used 8.8 vCPU-minutes.", "Of these, the runs added for a study of the band edges with spin–orbit coupling (methods run: r²SCAN+SOC) used 3.2 vCPU-minutes.", "A calculation may also rest on runs that weren't added for it."]}}